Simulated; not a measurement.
{"property": "adsorption energy", "adsorbate": "GaMe", "adsorbate_name": "methylgallium", "adsorbate_formula": "CH3Ga", "surface": "bare Cu(111)", "series": ["Adsorption of GaMe on the metals, nitrides and oxides that meet in selective deposition, changing the surface"], "definition": "The energy of the slab with one adsorbate, less those of the relaxed clean slab and the free adsorbate, so that a negative one means binding. It has no zero-point, thermal or spin–orbit term.", "method": "Plane-wave PAW DFT, with a dipole correction and Gaussian smearing of 0.2 eV, extrapolated to none. r²SCAN+rVV10 relaxed the slabs at a cutoff of 570 eV with a shifted 2×2 mesh, and their energies are single points with a shifted 4×4 mesh. rev-vdW-DF2, vdW-DF2 and RPBE each relaxed the lowest structure and its references again, with no search of its own (so a looser form may be lower in it) and with the slab scaled to its own lattice, at 510 eV (570 for vdW-DF2). The free adsorbate is in a box, at Γ with 0.01 eV of smearing. The DFT code's cutoffs are the middle of a smooth edge, and its single points have its search for lower electronic states. The slab's runs have no spin.", "slab": "The slab was cut from the bulk crystal, with 4 atomic layers. The lowest 2 are held at the bulk's places. Its cell has 64 Cu, and one adsorbate on one side, which is 1.14 per nm².", "search": "The learned potential PET-MAD with D3 and another learned potential proposed poses from 208 starts and 48 further moves. DFT took a few steps in 9 trials, and went on to relax 4. The search was for the whole molecule, and didn't look for its reactions, whose products may lie much lower. Starts were put in contact, so a barrier may lie between the gas and a structure here.", "known_errors": "Against 21 measured energies of atoms, CH₃, CO and NO on late transition metals, most at a higher coverage than ours, r²SCAN+rVV10 failed our check. It missed them by 0.55 eV on average (23% of their mean), always binding too strongly, and changes between like cases by 0.14 eV (38%). The other methods' errors in the energies were 20% in rev-vdW-DF2, 8% in vdW-DF2 and 8% in RPBE. For CO and NO alone r²SCAN+rVV10's error was 51%, and it put CO on another site on 4 of 5 metals where it is measured on top. None of those adsorbates had Ga. Against the RPA on its own structures, on Cu, Ru, Mo and TiN, r²SCAN+rVV10 bound molecules more strongly by 0.42 eV on average (44%, in 38 cases), and atoms and radicals by 0.45 eV (12%, in 17). rev-vdW-DF2 did so by 21% and 13%. In 70 random cases, two searches that were at least as thorough as this one differed by over 0.05 eV in five (by up to 1.2 eV, or about 50%), and in a sixth only one of them found a minimum with the molecule whole. So a lower structure is missed in a few per cent or more. In 25 cases, 1.3 to 2 times the area moved the energy by 0.02 eV on average (1%), and 0.19 at most. On ten metallic faces two more held layers moved CO's and O's energies by 0.06 eV on average (2%), and by 0.13 at most.", "adsorption_energy_eV": {"r²SCAN+rVV10": -2.8, "rev-vdW-DF2": -2.31, "vdW-DF2": -1.51, "RPBE": -1.81}, "agreement": "The 4 functionals agree on the sign. They span 1.29 eV, or 46% of r²SCAN+rVV10's value.", "in_r²SCAN+rVV10": {"geometry": {"about": "A bond here is a distance within 0.4 Å of the sum of two covalent radii, or 0.3 Å with H.", "binding": "Its Ga is bonded to 3 Cu of the surface, in a hollow with no atom of the next layer beneath it.", "bonds_to_the_surface": {"adsorbate Ga (which had bonds to 1 C) to surface Cu": {"ang": [2.4, 2.4, 2.41], "bond_index_ICOBI": [0.36, 0.36, 0.36]}}, "height_of_its_lowest_Ga_over_the_outermost_Cu_ang": 1.89, "its_most_changed_bonds_free_and_adsorbed_ang": {"Ga–C": [[2.018, 1.944]], "C–H": [[1.095, 1.091], [1.095, 1.091], [1.095, 1.091]]}, "largest_move_in_the_slab_but_for_H_ang": {"Cu": 0.04}, "shortest_distance_to_its_periodic_images_ang": 8.3}, "parts_of_the_energy_eV": {"straining_the_slab": 0.01, "straining_the_adsorbate": 0.05, "joining_the_two_in_those_shapes": -2.86}, "rVV10's_term_within_the_whole_eV": -0.26, "bader_charges_e": {"net_on_the_adsorbate's_atoms": 0.35, "at_its_closest_bonds_before_and_after": {"adsorbate Ga (which had bonds to 1 C)": [0.51, 0.68], "surface Cu": [-0.03, -0.11]}}, "dipole_of_the_free_adsorbate_debye": 0.47, "work_function_clean_and_covered_eV": [4.93, 4.38], "d_band_centre_of_the_clean_site_from_the_fermi_level_eV": {"Cu": -2.6}, "vibrations": {"about": "Harmonic and unscaled. The slab is fixed but for atoms bonded to the adsorbate (unless 6.5 or more times as heavy as their partner), so some modes are partly the slab's. The zero-point change is with all of it fixed. The adsorbed list has only modes with over 12% of their kinetic energy on the adsorbate, so it may lack the Cu–Ga stretching against the surface, in which mostly the slab's lighter atom moves. Modes against the surface are rough, and those under 100 cm⁻¹ aren't listed.", "free_per_cm": [3070, 3069, 2982, 1422, 1421, 1163, 492, 462, 461], "adsorbed_per_cm": [3123, 3123, 3025, 1434, 1434, 1194, 682, 682, 574, 248, 179, 109], "change_of_zero_point_energy_on_adsorption_eV": 0.07}, "other_relaxed_structures": [{"binding": "Its Ga is bonded to 3 Cu of the surface, in a hollow with an atom of the next layer beneath it.", "closest_bonds": ["adsorbate Ga (which had bonds to 1 C) to surface Cu, 2.40 Å", "adsorbate Ga (which had bonds to 1 C) to surface Cu, 2.40 Å"], "energy_from_the_same_zero_eV": -2.79}], "structure": {"about": "In Å, from the slab's nearest atom, with z along the outward normal.", "cell_ang": [[10.07, 0.0, 0.0], [-5.035, 8.721, 0.0], [0.0, 0.0, 23.0]], "adsorbate": ["Ga 0.02 1.46 1.90", "C 0.00 1.46 3.84", "H 0.93 1.88 4.22", "H -0.84 2.06 4.20", "H -0.11 0.44 4.21"], "nearest_atoms_of_the_slab": ["Cu 0.00 0.00 0.00", "Cu 1.28 2.22 0.00", "Cu -1.27 2.22 0.01", "Cu 2.51 0.03 0.03", "Cu -2.51 0.03 0.03", "Cu 0.00 4.38 0.03", "Cu 1.27 0.75 -2.05", "Cu -1.25 0.75 -2.04", "Cu 0.01 2.93 -2.04", "Cu 1.26 -2.16 0.01"]}}, "as_the_other_functionals_relaxed_it": {"rev-vdW-DF2": {"lattice_longer_by_percent": 1.3, "bond_from_its_Ga_to_Cu_ang": 2.43}, "vdW-DF2": {"lattice_longer_by_percent": 5.4, "bond_from_its_Ga_to_Cu_ang": 2.5}, "RPBE": {"lattice_longer_by_percent": 3.2, "bond_from_its_Ga_to_Cu_ang": 2.46}}, "orbital_levels_from_the_vacuum_eV": {"about": "An empty level within 1.2 eV of the vacuum is left out.", "r²SCAN+rVV10": {"free_adsorbate": {"highest_filled": -4.88, "lowest_empty": -1.78}}}, "runs_below": "They are those on the slab with its adsorbate, and any that ran out of memory. The references' had like inputs, and are left out with their warnings. The first steps were stopped after six on purpose, which the DFT code can call a failure.", "run_times": ["relaxations with a learned potential, and not DFT (69 atoms): 14 s on one shared H100.", "search for poses with the learned potential PET-MAD-S 1.6.0 and D3 (69 atoms): 1,019 s on 16 vCPUs (AMD EPYC).", "r²SCAN+rVV10 first steps from several poses in the DFT code, 3 runs (69 atoms): 183 to 734 s each on 8 vCPUs (AMD EPYC, Intel Xeon).", "r²SCAN+rVV10 relaxation, 2 runs (69 atoms): 76 to 94 s each on 8 vCPUs (AMD EPYC, Intel Xeon).", "r²SCAN+rVV10 forces at displaced structures, for vibrations, in the DFT code (69 atoms): 3,085 s on 8 vCPUs (AMD EPYC).", "r²SCAN+rVV10 single point, 4 runs (69 atoms): 474 to 1,285 s each on 8 vCPUs (AMD EPYC, Intel Xeon).", "rev-vdW-DF2 relaxation (69 atoms): 205 s on 8 vCPUs (AMD EPYC).", "rev-vdW-DF2 single point (69 atoms): 175 s on 8 vCPUs (AMD EPYC).", "vdW-DF2 relaxation (69 atoms): 123 s on 8 vCPUs (AMD EPYC).", "vdW-DF2 single point (69 atoms): 114 s on 16 vCPUs (Intel Xeon).", "RPBE relaxation (69 atoms): 288 s on 8 vCPUs (AMD EPYC).", "RPBE single point (69 atoms): 71 s on 16 vCPUs (AMD EPYC)."]}